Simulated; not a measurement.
{"formula": "C34H22N2S6", "space_group": "P-1", "property": "electric field gradients and quadrupole couplings", "method": {"name": "r²SCAN+rVV10", "program": "dft", "known_error": "In our tests on 74 crystals, 83 quadrupole couplings of various elements lay typically 10% from the measured ones, and within 25% four times in five, though small ones can be far off."}, "notes": ["The gradients are for atoms at rest. Vzz is the tensor's principal value of largest size. A coupling is the size of eQVzz/h, for the isotope's tabulated quadrupole moment Q (Stone, IAEA, INDC(NDS)-0833, 2021). A site's number counts its element's sites in the structure's order.", "Our tests had no ²H, and no ¹⁴N in a molecule. Where water or a CH₃, NH₃ or NH₄ group turns, a measured coupling is an average, and can be far smaller."], "caution": "Some of these results are doubtful; see the notes after them.", "structure": {"cell": {"a": 7.054, "b": 9.353, "c": 11.448, "alpha": 67.94, "beta": 74.75, "gamma": 77.1}, "sites": [["C", "2i", 0.0393, 0.4874, 0.3314], ["C", "2i", 0.0393, 0.9938, 0.3736], ["C", "2i", 0.0517, 0.0811, 0.7847], ["C", "2i", 0.0635, 0.5178, 0.4412], ["C", "2i", 0.0784, 0.9877, 0.2474], ["C", "2i", 0.1143, 0.6509, 0.011], ["C", "2i", 0.1272, 0.0684, 0.5351], ["C", "2i", 0.167, 0.0614, 0.409], ["C", "2i", 0.2117, 0.1424, 0.6963], ["C", "2i", 0.2101, 0.5095, 0.1063], ["C", "2i", 0.2484, 0.0475, 0.1591], ["C", "2i", 0.2535, 0.1378, 0.5696], ["C", "2i", 0.3309, 0.5986, 0.2478], ["C", "2i", 0.3344, 0.1222, 0.3182], ["C", "2i", 0.3724, 0.1116, 0.1937], ["C", "2i", 0.4189, 0.1988, 0.4766], ["C", "2i", 0.4583, 0.1908, 0.3553], ["H", "2i", 0.0447, 0.3258, 0.9524], ["H", "2i", 0.0212, 0.086, 0.8813], ["H", "2i", 0.1354, 0.6297, 0.9206], ["H", "2i", 0.1411, 0.4066, 0.129], ["H", "2i", 0.1818, 0.754, 0.9912], ["H", "2i", 0.2803, 0.0407, 0.063], ["H", "2i", 0.3092, 0.1952, 0.7226], ["H", "2i", 0.368, 0.4839, 0.0695], ["H", "2i", 0.4121, 0.7645, 0.7143], ["H", "2i", 0.5017, 0.157, 0.1248], ["H", "2i", 0.5166, 0.2501, 0.5039], ["N", "2i", 0.1933, 0.5321, 0.2285], ["S", "2i", 0.1473, 0.5887, 0.6728], ["S", "2i", 0.2762, 0.6033, 0.4046], ["S", "2i", 0.4721, 0.3353, 0.8572]], "relaxed_in": "r²SCAN+rVV10", "starting_structure": "a measured one from the Crystallography Open Database"}, "values": {"sites": {"C1": {"Vzz_1e21_V_per_m2": -2.15, "asymmetry": 0.83}, "C2": {"Vzz_1e21_V_per_m2": 2.64, "asymmetry": 0.02}, "C3": {"Vzz_1e21_V_per_m2": 2.59, "asymmetry": 0.39}, "C4": {"Vzz_1e21_V_per_m2": -1.7, "asymmetry": 0.02}, "C5": {"Vzz_1e21_V_per_m2": 2.75, "asymmetry": 0.04}, "C6": {"Vzz_1e21_V_per_m2": 0.91, "asymmetry": 0.18}, "C7": {"Vzz_1e21_V_per_m2": 2.64, "asymmetry": 0.06}, "C8": {"Vzz_1e21_V_per_m2": 2.65, "asymmetry": 0.05}, "C9": {"Vzz_1e21_V_per_m2": 2.99, "asymmetry": 0.21}, "C10": {"Vzz_1e21_V_per_m2": 3.98, "asymmetry": 0.29}, "C11": {"Vzz_1e21_V_per_m2": 2.69, "asymmetry": 0.34}, "C12": {"Vzz_1e21_V_per_m2": 2.75, "asymmetry": 0.04}, "C13": {"Vzz_1e21_V_per_m2": 2.01, "asymmetry": 0.97}, "C14": {"Vzz_1e21_V_per_m2": 2.75, "asymmetry": 0.04}, "C15": {"Vzz_1e21_V_per_m2": 2.8, "asymmetry": 0.27}, "C16": {"Vzz_1e21_V_per_m2": 2.86, "asymmetry": 0.26}, "C17": {"Vzz_1e21_V_per_m2": 2.72, "asymmetry": 0.33}, "H1": {"Vzz_1e21_V_per_m2": 2.78, "asymmetry": 0.02, "isotope": "2H", "quadrupole_coupling_size_MHz": 0.192, "highest_NQR_line_MHz": 0.145}, "H2": {"Vzz_1e21_V_per_m2": 2.89, "asymmetry": 0.07, "isotope": "2H", "quadrupole_coupling_size_MHz": 0.2, "highest_NQR_line_MHz": 0.153}, "H3": {"Vzz_1e21_V_per_m2": 2.74, "asymmetry": 0.02, "isotope": "2H", "quadrupole_coupling_size_MHz": 0.189, "highest_NQR_line_MHz": 0.143}, "H4": {"Vzz_1e21_V_per_m2": 2.69, "asymmetry": 0.08, "isotope": "2H", "quadrupole_coupling_size_MHz": 0.186, "highest_NQR_line_MHz": 0.143}, "H5": {"Vzz_1e21_V_per_m2": 2.81, "asymmetry": 0.02, "isotope": "2H", "quadrupole_coupling_size_MHz": 0.194, "highest_NQR_line_MHz": 0.146}, "H6": {"Vzz_1e21_V_per_m2": 2.86, "asymmetry": 0.07, "isotope": "2H", "quadrupole_coupling_size_MHz": 0.198, "highest_NQR_line_MHz": 0.152}, "H7": {"Vzz_1e21_V_per_m2": 2.77, "asymmetry": 0.07, "isotope": "2H", "quadrupole_coupling_size_MHz": 0.191, "highest_NQR_line_MHz": 0.147}, "H8": {"Vzz_1e21_V_per_m2": 2.74, "asymmetry": 0.08, "isotope": "2H", "quadrupole_coupling_size_MHz": 0.189, "highest_NQR_line_MHz": 0.146}, "H9": {"Vzz_1e21_V_per_m2": 2.85, "asymmetry": 0.07, "isotope": "2H", "quadrupole_coupling_size_MHz": 0.197, "highest_NQR_line_MHz": 0.151}, "H10": {"Vzz_1e21_V_per_m2": 2.87, "asymmetry": 0.07, "isotope": "2H", "quadrupole_coupling_size_MHz": 0.199, "highest_NQR_line_MHz": 0.152}, "H11": {"Vzz_1e21_V_per_m2": 2.87, "asymmetry": 0.07, "isotope": "2H", "quadrupole_coupling_size_MHz": 0.198, "highest_NQR_line_MHz": 0.152}, "N": {"Vzz_1e21_V_per_m2": -5.63, "asymmetry": 0.17, "Vzz_axis": "at 89° to its shortest bond (to C)", "isotope": "14N", "quadrupole_coupling_size_MHz": 2.78, "highest_NQR_line_MHz": 2.2}, "S1": {"Vzz_1e21_V_per_m2": -20.4, "asymmetry": 0.44, "isotope": "33S", "quadrupole_coupling_size_MHz": 34.2, "highest_NQR_line_MHz": 17.6}, "S2": {"Vzz_1e21_V_per_m2": 17.9, "asymmetry": 0.83, "isotope": "33S", "quadrupole_coupling_size_MHz": 30.0, "highest_NQR_line_MHz": 16.6}, "S3": {"Vzz_1e21_V_per_m2": -20.7, "asymmetry": 0.58, "isotope": "33S", "quadrupole_coupling_size_MHz": 34.7, "highest_NQR_line_MHz": 18.3}}}, "ground_state": {"method": "r²SCAN+rVV10", "program": "dft", "energy_above_hull_meV_per_atom": 147, "magnetic_order": "none"}, "notes_on_the_results": {"notes": ["By Löwdin's projections, N's p orbital along the axis of Vzz holds 1.46 electrons, and the two across it 1.19 each on average. These counts move charge from anions to cations, so they compare only between sites with like neighbours, and to about 0.03 electron. In our tests such counts followed large changes of a gradient, but not always those of about 10%.", "Where the asymmetry is near 1, Vzz's sign and axis say little.", "The remaining notes are on the crystal's structure and ground state.", "Its volume ends 5% smaller than in the measured structure from which it began. The calculation leaves out thermal and zero-point expansion.", "In our tests on crystals of molecules, so narrow a gap in r²SCAN+rVV10 was typically 25 to 40% narrower than HSE06's, which may itself be too narrow."]}, "run_times": {"this_property": ["r²SCAN+rVV10 single point with electric field gradients (64 atoms, 60 k-points): 28 s on 16 vCPUs (AMD EPYC).", "r²SCAN+rVV10 single point (64 atoms, 60 k-points): 48 s on 16 vCPUs (Intel Xeon).", "Together these used 20 vCPU-minutes."]}}